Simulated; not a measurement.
{"material": "amorphous SiO₂/largely crystalline HfO₂ with an oxide layer of 75% Sr and 25% Ca", "family": "dipole layers between amorphous silica and largely crystalline hafnia", "design": {"dopant": "Sr", "codopant": "Ca", "share": 25}, "added_cations_1e14_per_cm2": {"Ca": 1.81, "Sr": 5.44}, "method": "Learned potentials made this structure. NEP89 quenched the two films, and PET-MAD relaxed them, and then, with every mass set to 25 u, melted the middle of the stack at 5000 K, held it at 3200 K for 4.5 ps, cooled it to 1400 K in 9 ps and then to 100 K, and relaxed it. r²SCAN at 500 eV (PAW, Γ point, dipole correction) then relaxed it for up to 12 steps, towards 0.12 eV/Å. Atoms tagged 0 stayed where the potentials put them, and those tagged 2 moved as one body. The undoped stacks' and crystalline oxides' values were calculated beforehand in the DFT code, with the same PAW files. A threshold shift is the vacuum step of a blank, which is the same stack with a layer of HfO₂, less this stack's.", "check_against_measurements": "This method missed its check: for six elements, differences between mean shifts were 0.32 V off, where 0.25 was allowed and predicting no change gives 0.44. That supports a large change's direction, and not its size. The other quantities are unchecked. No measured shift was compared for Ca. Measured with Sr alone, in other stacks: the most negative of five caps of unknown dose (Kirsch et al., Applied Physics Letters, 2008), whose shifts were 0.25 to 0.6 V in size (Sivasubramani et al., VLSI Symposium 2007).", "limits": "There is no silicon channel, gate metal or fixed charge, and the layer was put at the interface by hand. The potentials have no explicit long-range electrostatics. PET-MAD's energies favour large dipoles more than r²SCAN's do, so it probably exaggerates differences between layers. The slab's free faces can set its gap. The melt's height is fixed by an assumed volume for each oxide, which the added thickness mostly repeats.", "note": "This is one small glass. Its step scatters from glass to glass by 0.6 to 1.2 V, depending on the layer, so only the mean of many is a prediction. A state's shares are as the DFT code divides it among the atoms, and another division would give other shares.", "zero_of_the_shifts": "The blank only adds HfO₂ to HfO₂, which should shift nothing, yet its vacuum step lies 0.26 ± 0.05 V from that of the stack with no layer, for an unknown cause. So the zero of these shifts is unsure by about that much, and those from the blank were mostly more negative than the measured ones.", "threshold_shift_of_all_cells_V": {"mean": -1.085, "standard_error": 0.088, "cells": 127, "mean_from_the_stack_with_no_layer": -0.816}, "r2SCAN": {"vacuum_step_hafnia_less_silica_eV": -0.241, "slab_gap_eV": 4.196, "highest_filled_state_shares": {"O": 0.95, "Si": 0.0, "Hf": 0.05, "Sr": 0.0, "Ca": 0.0}, "lowest_empty_state_shares": {"O": 0.64, "Si": 0.15, "Hf": 0.05, "Sr": 0.1, "Ca": 0.06}, "threshold_shift_V": -0.814, "largest_force_left_eV_per_angstrom": 0.08, "dopants": {"Ca": {"effective_coordination_number": 3.76, "oxygen_bond_angstrom": 2.355, "share_of_its_oxygens_on_Si": 0.7, "share_of_its_oxygens_on_Hf": 0.3}, "Sr": {"effective_coordination_number": 5.47, "oxygen_bond_angstrom": 2.529, "share_of_its_oxygens_on_Si": 0.43, "share_of_its_oxygens_on_Hf": 0.68}}, "Si_O_Si_bridges": 44, "oxygens_on_one_Si": 9, "O_O_bonds": 0}, "structure_from_the_learned_potentials": {"cell_angstrom": [10.5, 10.5, 29.0], "elements": "O Si O O O Si Si Si Si O O Si O O Si O O Si O O O Si O O O O O Si Si Si O O O O O Si O Si O Si O O O Si Si O O O Si Si O O Si O Si O O O O O O Si O O Si O O O O O O Si Hf O O Hf O Hf O Hf O O Hf O Hf O O O O O Hf Hf Hf O O Hf O O O Hf O Hf O Hf O O O O Hf Hf Hf Hf O Hf O O O Hf O O O O O Hf O Hf O O O O Hf O O O O Hf O O O O O Hf O O Sr Sr O Ca O Sr O Sr Sr O Ca O O O Sr O", "tags": "0001011010000111101011011110001101000101110000011001111010000110010101112222112111222211111122212211222211112211122221122121221111122111212222111111111111111111", "positions_angstrom": [[9.705, 2.914, 5.478], [5.353, 4.503, 6.889], [2.316, 9.972, 6.003], [6.405, 3.163, 10.534], [0.91, 6.389, 7.819], [5.75, 7.142, 11.359], [3.809, 9.389, 11.062], [0.956, 6.766, 6.22], [1.197, 6.311, 11.317], [6.154, 0.969, 8.084], [7.594, 1.298, 5.916], [10.492, 2.656, 8.628], [0.578, 3.699, 7.533], [8.044, 9.728, 8.965], [4.983, 2.536, 11.231], [1.579, 7.409, 10.123], [2.566, 9.984, 10.193], [9.18, 1.547, 6.255], [5.141, 10.067, 10.325], [6.654, 5.392, 6.51], [1.328, 3.304, 11.865], [9.794, 9.715, 14.078], [1.204, 1.643, 9.006], [10.235, 0.882, 16.973], [9.309, 0.694, 14.474], [5.509, 1.707, 12.456], [5.964, 5.638, 10.708], [7.882, 5.614, 7.515], [3.874, 9.891, 6.54], [2.011, 6.292, 9.004], [9.33, 7.87, 10.305], [8.011, 5.975, 17.955], [5.508, 2.968, 6.372], [2.199, 5.699, 12.547], [10.183, 0.298, 5.905], [0.75, 9.684, 6.468], [4.953, 0.424, 5.837], [8.0, 8.21, 9.407], [9.308, 1.839, 7.853], [2.633, 4.104, 12.556], [0.116, 10.168, 10.626], [3.976, 3.739, 11.714], [0.666, 5.363, 5.396], [6.073, 1.426, 6.519], [3.725, 6.947, 6.702], [9.153, 5.271, 6.67], [5.13, 4.514, 8.51], [1.899, 5.095, 10.054], [10.274, 3.802, 11.484], [10.303, 4.247, 6.212], [4.221, 5.457, 6.244], [9.831, 3.129, 10.018], [1.224, 0.002, 9.445], [3.42, 9.858, 12.584], [6.304, 4.516, 9.624], [3.804, 10.355, 8.104], [9.255, 3.238, 12.551], [2.442, 7.147, 5.766], [4.506, 8.368, 6.465], [0.769, 9.697, 8.102], [0.193, 8.203, 6.002], [10.137, 8.735, 11.39], [4.252, 7.826, 11.124], [7.91, 7.113, 8.166], [4.909, 0.551, 9.053], [9.468, 8.477, 15.05], [7.689, 4.542, 8.736], [4.362, 1.871, 9.853], [3.37, 6.848, 8.298], [0.981, 9.782, 13.902], [6.789, 7.982, 10.463], [2.666, 9.788, 14.054], [0.977, 6.477, 23.165], [0.969, 2.474, 21.597], [0.977, 5.0, 21.781], [4.475, 1.223, 23.178], [2.427, 1.284, 18.878], [8.467, 7.176, 16.291], [2.727, 5.326, 23.597], [1.039, 2.494, 19.5], [4.909, 0.748, 18.129], [10.052, 5.994, 16.367], [6.225, 3.886, 22.071], [6.227, 0.074, 23.604], [0.974, 1.22, 23.177], [7.973, 10.253, 21.783], [9.92, 1.151, 19.645], [2.74, 3.565, 20.018], [2.636, 6.482, 19.093], [1.015, 3.797, 17.903], [4.196, 2.388, 19.111], [9.156, 2.22, 15.928], [7.976, 6.476, 23.168], [4.472, 7.723, 21.59], [0.975, 10.255, 21.776], [9.825, 4.945, 18.135], [2.724, 2.516, 23.552], [7.97, 2.476, 21.592], [6.195, 9.687, 15.845], [9.612, 10.101, 18.348], [6.228, 7.766, 23.545], [7.975, 1.224, 23.176], [4.476, 10.251, 21.788], [2.725, 3.884, 22.076], [7.733, 0.64, 18.334], [7.323, 2.936, 15.271], [6.986, 6.253, 15.444], [9.673, 3.711, 19.94], [6.225, 9.138, 22.073], [9.724, 9.14, 22.062], [6.18, 9.782, 17.833], [2.268, 3.834, 16.199], [0.592, 7.674, 12.226], [4.476, 6.47, 23.172], [2.719, 7.769, 23.542], [9.718, 2.52, 23.554], [7.971, 7.726, 21.583], [1.098, 7.687, 19.483], [0.687, 8.825, 17.878], [9.726, 5.331, 23.595], [4.475, 5.0, 21.782], [3.959, 3.292, 17.296], [9.726, 7.771, 23.532], [4.33, 7.441, 19.47], [4.472, 2.472, 21.592], [2.724, 9.137, 22.068], [2.734, 3.527, 14.069], [0.255, 3.229, 15.41], [9.972, 6.402, 19.468], [6.335, 8.89, 19.855], [7.78, 7.336, 19.536], [9.727, 0.076, 23.593], [6.226, 5.324, 23.596], [9.647, 8.891, 20.015], [2.616, 5.613, 15.982], [8.126, 2.288, 19.447], [2.721, 0.074, 23.596], [6.026, 6.315, 19.521], [7.975, 5.003, 21.78], [0.978, 7.725, 21.579], [6.222, 2.517, 23.546], [9.724, 3.888, 22.076], [6.203, 3.074, 19.515], [2.771, 8.901, 19.966], [1.182, 6.95, 14.698], [2.768, 9.999, 17.327], [6.017, 6.962, 12.915], [8.063, 1.098, 9.929], [3.088, 8.477, 14.856], [7.34, 4.595, 13.419], [4.684, 8.345, 17.728], [5.477, 1.289, 14.79], [0.936, 1.779, 13.654], [8.576, 3.284, 17.686], [5.273, 7.764, 14.952], [8.092, 8.558, 17.806], [9.228, 9.411, 12.572], [2.981, 0.636, 14.873], [6.281, 4.484, 17.236], [10.285, 5.418, 11.438]]}, "structure_after_r2SCAN": {"cell_angstrom": [10.5, 10.5, 29.0], "elements": "O Si O O O Si Si Si Si O O Si O O Si O O Si O O O Si O O O O O Si Si Si O O O O O Si O Si O Si O O O Si Si O O O Si Si O O Si O Si O O O O O O Si O O Si O O O O O O Si Hf O O Hf O Hf O Hf O O Hf O Hf O O O O O Hf Hf Hf O O Hf O O O Hf O Hf O Hf O O O O Hf Hf Hf Hf O Hf O O O Hf O O O O O Hf O Hf O O O O Hf O O O O Hf O O O O O Hf O O Sr Sr O Ca O Sr O Sr Sr O Ca O O O Sr O", "tags": "0001011010000111101011011110001101000101110000011001111010000110010101112222112111222211111122212211222211112211122221122121221111122111212222111111111111111111", "positions_angstrom": [[9.705, 2.914, 5.478], [5.353, 4.503, 6.889], [2.316, 9.972, 6.003], [6.395, 3.136, 10.504], [0.91, 6.389, 7.819], [5.742, 7.121, 11.337], [3.816, 9.355, 11.018], [0.956, 6.766, 6.22], [1.177, 6.262, 11.294], [6.154, 0.969, 8.084], [7.594, 1.298, 5.916], [10.492, 2.656, 8.628], [0.578, 3.699, 7.533], [8.029, 9.736, 9.017], [4.962, 2.531, 11.187], [1.592, 7.395, 10.13], [2.569, 9.982, 10.172], [9.18, 1.547, 6.255], [5.152, 10.066, 10.319], [6.654, 5.392, 6.51], [1.29, 3.278, 11.804], [9.765, 9.607, 13.957], [1.204, 1.643, 9.006], [10.197, 0.699, 16.726], [9.276, 0.603, 14.265], [5.477, 1.706, 12.415], [5.988, 5.616, 10.697], [7.882, 5.614, 7.515], [3.874, 9.891, 6.54], [2.011, 6.292, 9.004], [9.384, 7.826, 10.204], [8.053, 5.786, 17.757], [5.508, 2.968, 6.372], [2.188, 5.647, 12.507], [10.183, 0.298, 5.905], [0.75, 9.684, 6.468], [4.953, 0.424, 5.837], [8.007, 8.202, 9.406], [9.308, 1.839, 7.853], [2.618, 4.056, 12.471], [0.125, 10.145, 10.618], [3.959, 3.75, 11.608], [0.666, 5.363, 5.396], [6.073, 1.426, 6.519], [3.725, 6.947, 6.702], [9.153, 5.271, 6.67], [5.13, 4.514, 8.51], [1.875, 5.072, 10.016], [10.23, 3.771, 11.466], [10.303, 4.247, 6.212], [4.221, 5.457, 6.244], [9.8, 3.11, 9.999], [1.227, 0.005, 9.438], [3.423, 9.78, 12.543], [6.309, 4.499, 9.614], [3.804, 10.355, 8.104], [9.19, 3.173, 12.49], [2.442, 7.147, 5.766], [4.506, 8.368, 6.465], [0.769, 9.697, 8.102], [0.193, 8.203, 6.002], [10.152, 8.672, 11.324], [4.26, 7.796, 11.009], [7.91, 7.113, 8.166], [4.909, 0.551, 9.053], [9.453, 8.372, 14.933], [7.689, 4.542, 8.736], [4.33, 1.862, 9.824], [3.37, 6.848, 8.298], [0.953, 9.687, 13.776], [6.832, 7.956, 10.498], [2.632, 9.704, 13.987], [1.022, 6.257, 22.937], [1.014, 2.255, 21.369], [1.022, 4.78, 21.553], [4.52, 1.003, 22.95], [2.459, 1.092, 18.663], [8.468, 6.972, 16.099], [2.771, 5.107, 23.369], [1.081, 2.302, 19.285], [4.934, 0.536, 17.944], [10.052, 5.799, 16.147], [6.269, 3.667, 21.843], [6.272, -0.145, 23.376], [1.018, 1.0, 22.949], [8.018, 10.034, 21.555], [9.966, 0.949, 19.398], [2.785, 3.365, 19.79], [2.671, 6.275, 18.87], [1.059, 3.634, 17.709], [4.237, 2.18, 18.929], [9.146, 2.089, 15.724], [8.02, 6.256, 22.94], [4.516, 7.504, 21.362], [1.02, 10.035, 21.548], [9.854, 4.744, 17.929], [2.768, 2.297, 23.324], [8.015, 2.257, 21.364], [6.189, 9.552, 15.67], [9.634, 9.899, 18.112], [6.272, 7.546, 23.317], [8.019, 1.005, 22.948], [4.521, 10.032, 21.561], [2.77, 3.665, 21.848], [7.749, 0.434, 18.152], [7.286, 2.801, 15.132], [6.97, 6.068, 15.285], [9.715, 3.511, 19.718], [6.27, 8.918, 21.845], [9.769, 8.921, 21.834], [6.213, 9.588, 17.645], [2.327, 3.69, 16.05], [0.567, 7.609, 12.197], [4.52, 6.251, 22.944], [2.764, 7.549, 23.315], [9.762, 2.301, 23.326], [8.015, 7.506, 21.355], [1.137, 7.484, 19.259], [0.715, 8.613, 17.636], [9.771, 5.112, 23.367], [4.519, 4.78, 21.554], [4.015, 3.089, 17.097], [9.77, 7.552, 23.305], [4.366, 7.219, 19.25], [4.516, 2.253, 21.364], [2.768, 8.918, 21.84], [2.769, 3.407, 13.94], [0.271, 3.082, 15.257], [10.024, 6.2, 19.244], [6.358, 8.67, 19.637], [7.813, 7.136, 19.325], [9.771, -0.143, 23.365], [6.27, 5.105, 23.368], [9.69, 8.691, 19.78], [2.712, 5.467, 15.822], [8.172, 2.082, 19.241], [2.765, -0.145, 23.368], [6.062, 6.097, 19.3], [8.019, 4.784, 21.552], [1.022, 7.506, 21.351], [6.267, 2.298, 23.319], [9.768, 3.669, 21.848], [6.243, 2.87, 19.323], [2.821, 8.695, 19.718], [1.202, 6.862, 14.676], [2.817, 9.78, 17.181], [5.915, 6.917, 12.894], [8.095, 1.048, 10.1], [3.049, 8.408, 14.805], [7.192, 4.462, 13.313], [4.753, 8.093, 17.484], [5.425, 1.185, 14.749], [0.971, 1.66, 13.522], [8.59, 3.104, 17.496], [5.195, 7.601, 14.972], [8.108, 8.364, 17.594], [9.169, 9.3, 12.461], [2.923, 0.556, 14.8], [6.29, 4.313, 17.1], [10.259, 5.382, 11.412]]}, "run_times": ["melt and quench of 2 cells with the learned potential PET-MAD, 64 runs (160 atoms): 2,532 to 5,174 s each on 4 vCPUs (AMD EPYC, Intel Xeon).", "r²SCAN relaxation, 127 runs (160 atoms): 103 to 1,049 s each on 16 vCPUs (AMD EPYC, Intel Xeon).", "HSE06 single point, 4 runs (160 atoms): 415 to 643 s each on 16 vCPUs (AMD EPYC)."]}